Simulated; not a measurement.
{"formula": "HfPtGe", "space_group": "F-43m", "property": "spin–orbit splittings at the band edges", "method": {"name": "r²SCAN with spin–orbit coupling", "program": "dft", "known_error": "In our tests on 11 semiconductors with no atom heavier than tellurium, r²SCAN's split-off energies were typically 5% under the measured ones (in Carrier and Wei, arXiv:cond-mat/0403409), while its gaps are usually too narrow, and its spin splittings have had only one test against measurement (Sakano et al., arXiv:1205.3005)."}, "notes": ["The bands, and so the gap, were made self-consistent with spin–orbit coupling, with no atom moved.", "Coordinates of k are in the reciprocal axes of the conventional cell.", "The remaining notes are on the crystal's structure and ground state.", "In an intermetallic compound, boride, carbide or silicide of a transition metal, the gap in r²SCAN can be too wide as well as too narrow.", "With spin–orbit coupling a gap in r²SCAN is usually too narrow, so it needn't be nearer the real one than the gap without."], "structure": {"cell": {"a": 6.137}, "sites": [["Hf", "4a", 0, 0, 0], ["Pt", "4c", 0.25, 0.25, 0.25], ["Ge", "4b", 0.5, 0.5, 0.5]], "relaxed_in": "r²SCAN", "starting_structure": "a calculated one from the Alexandria database"}, "values": {"r²SCAN_gap_without_the_coupling_eV": 1.29, "r²SCAN_gap_with_the_coupling_eV": 1.16, "valence_top_at": "near k = (0.03, 0.03, 0.03)", "conduction_bottom_at": "near k = (0.99, 0.01, 0.01)", "valence_split_off_energy_eV": 0.6, "valence_spin_splitting_meV": 24, "conduction_spin_splitting_meV": 6, "conduction_spin_splitting_coefficient_α_eV_Å": 0.14}, "ground_state": {"method": "r²SCAN", "program": "dft", "energy_above_hull_meV_per_atom": 0, "magnetic_order": "none"}, "notes_on_the_results": {"notes": ["Without the coupling, the valence edge at Γ is a threefold level. With it, the edge there is fourfold, counting spins, and a twofold level lies 598 meV lower, which is the split-off energy.", "Without the coupling, the conduction edge isn't a threefold level that lies clear of the other bands, so it gets no split-off energy.", "Spins at the valence edge: the band's two branches lie 24 meV apart. The edge lies 0.049 Å⁻¹ from Γ, where time reversal makes them meet, and 5.0 meV higher than the band there. At Γ the level is fourfold, or nearly, so no one linear coefficient describes it. In the directions that were tried, a step of 0.004 Å⁻¹ parts the two levels nearest the gap as an α of up to 0.12 eV Å would, which doesn't count.", "Spins at the conduction edge: the band's two branches lie 5.6 meV apart. The edge lies 0.025 Å⁻¹ from X, where time reversal makes them meet, and under 1 meV lower than the band there. Near X they part by 2αk, with a linear coefficient α of 0.14 eV Å across [1 0 0] and next to nothing along it. The spins turn the opposite way to k as k goes round the point, in Dresselhaus's pattern. Their component along any one axis makes up at most 50% of their squared length, with each direction of k weighted by its splitting squared. The points that are equivalent to it, or nearly, have other axes, and over them all the share is 33%. Rashba's pattern makes up 0% of the spins' squared length, with the same weights."]}, "run_times": {"this_property": ["r²SCAN+SOC single point with band energies (3 atoms, 6×6×6 k-mesh, with a search for the band edges over many further k-points): 11 s on 4 vCPUs (AMD EPYC)."]}}